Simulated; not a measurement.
{"formula": "Ti3Nb2Ga", "space_group": "P-3m1", "property": "plasma frequency and Fermi velocity", "method": {"name": "r²SCAN", "program": "The DFT code and BoltzTraP2 26.3.1", "known_error": "In our tests on 28 metals, its plasma frequencies missed the measured ones by 13% in the median and were mostly too high, most of all in the magnets Fe and FeSn, at 1.7 and 2.6 times the measured."}, "notes": ["BoltzTraP2 interpolated the bands from 846 irreducible k-points. The sums over the Fermi surface are at 300 K, without spin–orbit coupling. The plasma frequency is Drude's, unscreened. All electrons are taken to have one mean free path λ, which isn't calculated. Correlations that make electrons heavier are left out.", "These are the figures of the magnetic order that is given, and can change much with that order."], "caution": "The crystal's structure or ground state is in some doubt; see the notes after the results.", "structure": {"cell": {"a": 4.579, "c": 5.586}, "sites": [["Ti", "1a", 0, 0, 0], ["Ti", "2d", "1/3", "2/3", 0.3082], ["Nb", "2d", "1/3", "2/3", 0.8117], ["Ga", "1b", 0, 0, 0.5]], "relaxed_in": "r²SCAN", "starting_structure": "a calculated one from the Alexandria database"}, "values": {"plasma_frequency_eV": 2.22, "rms_fermi_velocity_1e5_m_per_s": 2.34, "resistivity_times_mean_free_path_1e-16_ohm_m2": 24.3, "lowest_plasma_frequency_eV": 2.19, "highest_plasma_frequency_eV": 2.27, "resistivity_times_mean_free_path_along_best_axis_1e-16_ohm_m2": 23.6, "resistivity_times_mean_free_path_along_worst_axis_1e-16_ohm_m2": 24.6}, "ground_state": {"method": "r²SCAN", "program": "dft", "energy_above_hull_meV_per_atom": 84, "magnetic_order": "antiferromagnetic"}, "notes_on_the_results": {"notes": ["The plasma frequency is 2.19 eV in the ab plane and 2.27 along c, with a root mean square of 2.22. On their own k-mesh, these sums have 0.58 states per eV and atom at the Fermi level.", "The resistivity times λ is 24.6 × 10⁻¹⁶ Ω m² in the ab plane and 23.6 along c, with a harmonic mean of 24.3.", "The remaining notes are on the crystal's structure and ground state.", "Only some starts reach its moments, and DFT often gives such a metal moments that the real one lacks, so this one's may not be real."]}, "run_times": {"this_property": ["r²SCAN single point with band energies, 8 runs (12 atoms, 576 k-points, spin-polarised): from 27 s (bands at 303 k-points) to 2.1 min (bands at 320 k-points) on 16 vCPUs (Intel Xeon), summing to 7.5 min.", "BoltzTraP2, band interpolation and Boltzmann transport, 4 runs (12 atoms, 22 bands): from 5 s (54 irreducible k-points) to 11 s (846 irreducible k-points) on 4 vCPUs (AMD EPYC), summing to 27 s.", "Together these used 2.0 vCPU-hours."]}}